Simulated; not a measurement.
{"formula": "Sc5PdAg4", "space_group": "P4/mmm", "property": "relaxed structure and formation energy", "method": {"name": "r²SCAN", "program": "dft", "known_error": "On alloys and other crystals with few anions or none in our tests, it missed measured formation enthalpies by 0.05 eV per atom and volumes by 1.5% on average. Its competing phases and elements may have used any of our builds. Put on one zero, their energies agreed within 0.13 meV per atom in nine of ten, but about one magnetic run in fifty ended in another state."}, "notes": ["A learned potential took the relaxation's first steps, and DFT finished it. No distortion of lower symmetry was looked for, except any that an order of spins or orbitals brings, so the crystal may be unstable against one.", "The hull is built from a list of measured and predicted phases of these elements, in the same method. Most of those were relaxed by a learned potential and then loosely by DFT, which in a few left the potential's cell as it was.", "In our tests the cohesive energies of 22 transition metals missed by 0.4 eV per atom on average, and a compound carries its elements' errors in proportion.", "The states at the Fermi level are averaged over about 0.1 eV.", "A label such as Sc1 counts that element's sites, in the structure's order.", "The formation energy is relative to hcp Sc (ferromagnetic in r²SCAN, unlike the real metal; the moments lower that metal by about 40 meV per Sc atom), fcc Pd (ferromagnetic in r²SCAN, unlike the real metal; the moments lower that metal by about 10 meV per Pd atom) and fcc Ag.", "Our list of phases has no other structure of this formula, so none was compared."], "values": {"formation_energy_eV_per_atom": -0.393, "energy_above_hull_meV_per_atom": 2, "cohesive_energy_eV_per_atom": 3.96, "band_gap_eV": 0.0, "states_at_fermi_level_per_eV_per_atom": 0.66, "unenhanced_sommerfeld_coefficient_mJ_per_K2_per_mol_of_atoms": 1.56, "density_g_per_cm3": 6.5, "volume_Å3_per_atom": 19.5, "magnetic_order": "none", "dimensions_of_bonding": 3, "is_polar": false, "nearest_neighbours_Å": {"Sc–Pd": 2.87, "Sc–Ag": 2.94}, "neighbours": {"Sc1": "8 Ag at 2.94 Å and 6 Sc (4 at 3.38 and 2 at 3.45 Å)", "Sc2": "8 Ag (4 at 2.95 and 4 at 2.96 Å) and 6 Sc (4 at 3.38, 1 at 3.45 and 1 at 3.47 Å)", "Sc3": "4 Pd at 2.87 Å, 4 Ag at 2.96 Å and 6 Sc (1 at 3.17, 4 at 3.38 and 1 at 3.47 Å)", "Pd": "8 Sc at 2.87 Å and 2 Ag at 3.33 Å", "Ag1": "8 Sc (4 at 2.94 and 4 at 2.96 Å) and 6 Ag (4 at 3.38, 1 at 3.43 and 1 at 3.47 Å)", "Ag2": "8 Sc (4 at 2.95 and 4 at 2.96 Å), 1 Pd at 3.33 Å and 5 Ag (4 at 3.38 and 1 at 3.47 Å)"}, "shortest_distances_of_other_pairs_Å": {"Pd–Pd": 3.38}, "lowest_mixture_of_other_formulas": [{"formula": "ScAg", "space_group": "Pm-3m", "share_of_atoms": 0.7, "formation_energy_eV_per_atom": -0.266, "structure_is_from": "the Materials Project"}, {"formula": "Sc3Pd2Ag", "space_group": "P4/mmm", "share_of_atoms": 0.3, "formation_energy_eV_per_atom": -0.695, "structure_is_by_analogy": true}], "energy_above_that_mixture_meV_per_atom": 2}, "structure": {"cell": {"a": 3.384, "c": 17.023}, "sites": [["Sc", "1a", 0, 0, 0], ["Sc", "2g", 0, 0, 0.203], ["Sc", "2g", 0, 0, 0.4068], ["Pd", "1d", 0.5, 0.5, 0.5], ["Ag", "2h", 0.5, 0.5, 0.1007], ["Ag", "2h", 0.5, 0.5, 0.3044]], "relaxed_in": "r²SCAN", "before_relaxation": {"source": "a calculated one from the Alexandria database", "space_group": "P4/mmm", "cell": {"a": 3.404, "c": 17.1}, "sites": [["Sc", "1a", 0, 0, 0], ["Sc", "2g", 0, 0, 0.2035], ["Sc", "2g", 0, 0, 0.4069], ["Pd", "1d", 0.5, 0.5, 0.5], ["Ag", "2h", 0.5, 0.5, 0.1013], ["Ag", "2h", 0.5, 0.5, 0.3045]]}}, "notes_on_the_results": {"notes": ["The relaxed crystal is itself among the listed phases, one from Alexandria.", "No lower state came from starting with parallel or opposed spins."]}, "run_times": {"relaxation_and_ground_state": ["The learned potential PET-MAD, first guess at the structure, which DFT may not use (10 atoms): 9 s on 4 vCPUs (AMD EPYC).", "r²SCAN single point, 13 runs: from 9 s (10 atoms, 162 k-points, light settings) to 31 s (20 atoms, 81 k-points, spin-polarised, light settings) on 4 vCPUs (AMD EPYC), summing to 4.2 min.", "r²SCAN single point (20 atoms, 98 k-points, spin-polarised, light settings): 13 s on 16 vCPUs (AMD EPYC).", "r²SCAN relaxation (10 atoms, 256 k-points, 4 steps): 9 s on 16 vCPUs (AMD EPYC).", "r²SCAN single point with band energies (10 atoms, 256 k-points, bands at 141 k-points): 11 s on 16 vCPUs (AMD EPYC).", "Together these used 26 vCPU-minutes."]}}